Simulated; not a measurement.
{"formula": "VInSn4", "space_group": "P4/mcc", "property": "magnetic moments under pressure", "method": {"name": "r²SCAN, from cells of slightly less and more volume with the shape and atoms relaxed, at 0 K", "program": "dft", "known_error": "In our tests of r²SCAN on three strongly magnetic metals, the net moment's fall with pressure was within 12% of the measured one in two of them, but three times too small in YFe₂, and in 29 crystals whose d ln m/d ln V was 1 or more, another meta-GGA found no magnetic order in half, and typically differed by a factor of two in the rest."}, "notes": ["The values leave out spin–orbit coupling.", "The remaining notes are on the crystal's structure and ground state.", "r²SCAN puts grey tin, the reference for Sn, about 0.1 eV per atom too far below white tin, the metal (against the real difference in Mehl et al., arXiv:2010.07168). So a metal's formation energy can be about 0.1 eV too high for each Sn atom, as our fit to measured intermetallics also finds, with a wide scatter. That changes its energy above the hull only where elemental Sn is a competing phase.", "r²SCAN can give a metal moments that are too large, or that the real one lacks, and can choose the wrong order."], "caution": "Some of these results are doubtful; see the notes after them.", "structure": {"cell": {"a": 7.062, "c": 5.849}, "sites": [["V", "2a", 0, 0, 0.25], ["In", "2c", 0.5, 0.5, 0.25], ["Sn", "8m", 0.1137, 0.3232, 0]], "relaxed_in": "r²SCAN", "starting_structure": "a calculated one from the Alexandria database"}, "values": {"log_moment_slope_with_log_volume": 2.33, "hydrostatic_bulk_modulus_GPa": 50.7}, "ground_state": {"method": "r²SCAN", "program": "dft", "energy_above_hull_meV_per_atom": 114, "magnetic_order": "antiferromagnetic"}, "notes_on_the_results": {"notes": ["With 2% less and more volume (steps of 0.02 in ln V), and the shape and atoms relaxed, in the same magnetic order, the pressure changes by +1.07 and −0.96 GPa, which is a bulk modulus of 50.7 GPa. Each 1% of volume changes a by 0.36% and c by 0.27%.", "The integral of the spin density's size, which is 0.42 μB per atom, changes by −4.95% when squeezed and by +4.36% when stretched, so d ln m/d ln V is 2.33.", "Its elastic constants give a hydrostatic bulk modulus of 47.3 GPa instead, so the modulus and any slopes are rough."]}, "run_times": {"this_property": ["r²SCAN relaxation in a fixed cell, 5 runs (12 atoms, 300 k-points, spin-polarised): from 17 s (1 step) to 67 s (3 steps) on 16 vCPUs, summing to 3.4 min."]}}